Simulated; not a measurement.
{"formula": "YbVO4", "space_group": "I4_1/amd", "property": "a calculation that gave no result", "of": "the optical frequencies, with the atoms that move in each", "method": {"name": "lattice dynamics at Γ, starting from the crystal as relaxed in LAK", "program": "VASP 6.6.1", "in_general": "The harmonic frequencies at the zone centre of the primitive cell are calculated in the ground state's own method and magnetic order, for a metal or an insulator. They leave out the longitudinal shift, anharmonicity and the rest of the zone, so they can't show that a crystal is stable. Against 15 or more crystals' measurements, r²SCAN's and HSE06's highest frequency was typically 2 or 3% off, more if soft. Our DFT code gives the force constants, or VASP the forces on displaced atoms, from which our own scripts take them. The scripts impose the crystal's symmetry and the acoustic sum rule, and find the modes."}, "notes": ["Its times may leave out other runs that it had begun."], "structure": {"origin_choice": 2, "cell": {"a": 7.067, "c": 6.294}, "sites": [["Yb", "4a", 0, 0.75, 0.125], ["V", "4b", 0, 0.25, 0.375], ["O", "16h", 0, 0.0635, 0.2008]], "relaxed_in": "LAK", "starting_structure": "a calculated one from the Materials Project"}, "notes_on_the_results": {"notes": ["The electrons settled in another state."]}, "run_times": {"this_calculation": ["VASP, LAK forces in one displaced cell for Γ phonons, 3 runs (12 atoms, 192 k-points, spin-polarised): 2.0 to 3.1 h each on 16 vCPUs (AMD EPYC), summing to 7.3 h."]}}